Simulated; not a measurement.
{"formula": "Cu4SnP10", "space_group": "R3m", "property": "surface energy and band edges", "of": {"face": "(1 1 -2 0)", "termination": "half a plane of Cu2P6, with Cu2SnP4 at 1.80 Å beneath it as cut"}, "method": {"name": "r²SCAN on a slab, with HSE06 for the band edges that are marked so", "program": "dft", "known_error": "In our tests on ten faces, ionisation energies were on average 0.4 eV off in HSE06 and 0.8 in r²SCAN, and up to 1.1 and 1.7 too low (MgO), and seven faces' affinities 0.3 and 0.4 eV off on average, and up to 0.9 and 1.2; the surface energy is untested."}, "notes": ["The band edges are the crystal's own, and leave out the face's states in the gap.", "The cut leaves half of one plane on each side, and a face that ends in a whole plane can have very different values.", "The cut breaks 8.0 Cu–P (2.23 to 2.26 Å) and 2.7 Sn–P (2.74 Å) bonds per nm², for the two new faces together.", "The slab is bare and stoichiometric. A learned potential (PET-OMat) chose its cut and starting positions, from which r²SCAN relaxed it, with its middle held. A reconstruction may have been missed.", "The values leave out spin–orbit coupling."], "caution": "Some of these results are doubtful; see the notes after them.", "values": {"surface_energy_J_per_m2": 0.87, "ionisation_energy_eV": 5.63, "electron_affinity_eV": 5.04, "ionisation_energy_hse06_eV": 6.04, "electron_affinity_hse06_eV": 4.99, "gap_at_face_eV": 0.17, "filled_surface_states_above_valence_top_eV": 0.24, "empty_surface_states_below_conduction_bottom_eV": 0.18, "tensile_surface_stress_averaged_over_directions_N_per_m": 0.2, "outer_atoms_move_out_from_slab_middle_A": {"P": 0.05, "Cu": -0.82}}, "structure": {"cell": {"a": 7.276, "c": 17.762}, "sites": [["Cu", "3a", 0, 0, 0], ["Cu", "9b", 0.1632, 0.8368, 0.2067], ["Sn", "3a", 0, 0, 0.4279], ["P", "3a", 0, 0, 0.873], ["P", "9b", 0.1631, 0.8369, 0.832], ["P", "9b", 0.1647, 0.8353, 0.7092], ["P", "9b", 0.1713, 0.8287, 0.3326]], "relaxed_in": "r²SCAN", "starting_structure": "a calculated one from the Materials Project", "slab": {"atoms": 75, "thickness_A": 18.2, "surface_cell": {"a": 7.26, "b": 10.28, "gamma": 90.2}}}, "ground_state": {"method": "r²SCAN", "program": "dft", "energy_above_hull_meV_per_atom": 0, "magnetic_order": "none"}, "notes_on_the_results": {"notes": ["HSE06 was run on a mesh that is coarse for a slab with no gap, so its band edges are less sure.", "The surface stress isn't converged with thickness: a thinner slab gives 0.5 N/m.", "The remaining notes are on the crystal's structure and ground state.", "At its size, the gap in r²SCAN is typically 20 to 40% too narrow, by our tests, and can be under half the real one."]}, "run_times": {"this_property": ["The learned potential PET-OMat, first guess at the structure, which DFT may not use (15 atoms): 8 s on 4 vCPUs (AMD EPYC).", "The learned potential PET-OMat, screening and relaxations of candidate slabs, 5 runs (at most 128 atoms): from 46 s (1 face) to 7.6 min (12 faces) on 16 vCPUs, summing to 14 min.", "r²SCAN single point, 35 runs: from 16 s (45 atoms, 16 k-points, cell with vacuum) to 24 min (180 atoms, 20 k-points, cell with vacuum) on 16 vCPUs, summing to 1.8 h.", "r²SCAN single point, 7 runs: from 16 s (15 atoms, 96 k-points) to 3.2 min (15 atoms, 864 k-points) on 4 vCPUs, summing to 6.8 min.", "r²SCAN relaxation in a fixed cell, 15 runs (cell with vacuum): from 45 s (30 atoms, 25 k-points, 5 steps) to 16 min (180 atoms, 9 k-points, 10 steps) on 16 vCPUs (AMD EPYC), summing to 53 min.", "HSE06 single point with band energies (15 atoms, 4×4×4 k-mesh, bands at 2 k-points): 54 s on 16 vCPUs (AMD EPYC).", "r²SCAN single point with band energies (15 atoms, 4×4×4 k-mesh, bands at 1 k-point): 14 s on 4 vCPUs (AMD EPYC).", "r²SCAN single point with band energies, 3 runs (cell with vacuum): from 4.5 min (75 atoms, 48 k-points, bands at 17 k-points) to 23 min (180 atoms, 20 k-points, bands at 14 k-points) on 16 vCPUs (AMD EPYC), summing to 33 min.", "HSE06 single point, 4 runs (cell with vacuum): from 12 min (30 atoms, 9 k-points) to 1.8 h (60 atoms, 6 k-points) on 16 vCPUs (AMD EPYC), summing to 3.7 h.", "HSE06 single point, out of memory (120 atoms, 4 k-points, cell with vacuum): 21 s on 16 vCPUs (AMD EPYC).", "Together these used 115 vCPU-hours.", "These runs were for 7 cuts of its faces together."]}}